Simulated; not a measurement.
{"formula": "CaAs", "space_group": "P-62m", "property": "point defect", "of": {"defect": "Sn on As's site", "site": ["As", "4h", "1/3", "2/3", 0.2171]}, "method": {"name": "HSE06 supercell at one k-point, with the atoms held where r²SCAN+rVV10 left them after a search in PBEsol, and corrected for its size", "program": "VASP 6.6.1, with our DFT code for the band gap and the permittivities, and pydefect 0.10.1 for the correction", "known_error": "Only two deep acceptors' levels were checked, which were 0.06 and 0.13 eV deeper than measured; those tests had no host whose gap r²SCAN closes."}, "caution": "The crystal's structure or ground state is in some doubt; see the notes after the results.", "values": {"host_band_gap_eV": 0.39, "stable_charges": [1, 0], "further_charges_may_be_stable": true, "transition_levels": [{"charges": "+1/0", "above_valence_band_eV": 0.12, "below_conduction_band_eV": 0.27}]}, "structure": {"cell": {"a": 7.831, "c": 5.884}, "sites": [["Ca", "3f", 0.3156, 0, 0], ["Ca", "3g", 0.6496, 0, 0.5], ["As", "2e", 0, 0, 0.2879], ["As", "4h", "1/3", "2/3", 0.2171]], "relaxed_in": "r²SCAN+rVV10", "starting_structure": "a measured one from the Crystallography Open Database"}, "ground_state": {"method": "r²SCAN+rVV10", "program": "our DFT code", "energy_above_hull_meV_per_atom": 0, "magnetic_order": "none"}, "notes_on_the_results": {"notes": ["Charges from +3 to −1 were calculated, in a supercell of 48 atoms whose images lie 9.8 Å apart. There, at one mean-value k-point, away from Γ, VASP relaxed 15 defect structures with PBEsol, and then, with r²SCAN+rVV10, the best at each charge that the defect held. A relaxation stops, often at its first step in the second functional, once it is predicted to gain under 4 meV more in the first or 8 meV in the second, and that gain is counted. One that runs out of steps may have up to 50 meV left. The size correction (after Kumagai and Oba) uses a static permittivity of 9.9 to 18.8 by axis. That permittivity may not be converged. Of two sites it is on the one that is lowest at a charge of −1, by 0.05 eV in PBEsol. Its other charges were started only there, and on another site its levels may differ.", "VASP then ran HSE06 on four of the defect's structures and on the perfect cell, with the atoms held. Those are the states that were stable in r²SCAN or might become so, and the hybrid hasn't tested any other charge. The valence-band top is the perfect cell's highest level, moved by r²SCAN's step from its k-point to the true top, and the gap of 0.4 eV is HSE06's by our DFT code.", "As the Fermi level rises through the gap, the defect's charge goes from +1 to 0. (+1/0) lies 0.12 eV above the valence-band top and 0.27 eV below the conduction-band bottom. No negative state was found to be stable in the gap (though the crossing (0/−1) lies only 0.12 eV inside the conduction band).", "Counting from the valence-band top, the study from r²SCAN+rVV10's energies, in the same gap, has (+1/0) at 0.11 eV.", "At a charge of 0, with one unpaired electron and 43% of the atoms' spin on one Sn, it has 1 As at 2.62 Å and 6 Ca at 3.07 to 3.13 Å, where As had 1 As at 2.56 Å and 6 Ca at 2.97 to 3.04 Å. At a charge of +1, with two unpaired electrons and 40% of the atoms' spin on one Sn, it has 1 As at 2.59 Å and 6 Ca at 3.11 to 3.16 Å, where As had 1 As at 2.56 Å and 6 Ca at 2.97 to 3.04 Å.", "By a count of its electrons this Sn is a single acceptor, with a closed shell at a charge of −1. That misses being stable by no more than this method can err, so it may well be stable. Each charge's spin was chosen at a k-point that splits degenerate levels, and in PBEsol unless another came close there, so a higher one may be the true one. Only the nearest neighbours are listed, so longer bonds may be left out.", "The remaining notes are on the crystal's structure and ground state.", "Learned potentials relaxed some other structures of this formula and put them higher, and DFT didn't calculate them, so one may still be lower.", "In r²SCAN+rVV10, a gap as narrow as this crystal's is often half the real one, or less."]}, "run_times": {"this_property": ["Our DFT code, r²SCAN single point, 2 runs (12 atoms): 14 s (36 k-points) and 25 s (441 k-points) on 4 vCPUs (AMD EPYC).", "Our DFT code, r²SCAN single point with band energies (12 atoms, 96 k-points, bands at 65 k-points): 18 s on 16 vCPUs (AMD EPYC).", "Our DFT code, r²SCAN single point with band energies, 2 runs (12 atoms, 96 k-points): 14 s (bands at 6 k-points) and 22 s (bands at 12 k-points) on 4 vCPUs (AMD EPYC).", "Our DFT code, HSE06 single point with band energies (12 atoms, 80 k-points, bands at 2 k-points): 1.9 min on 16 vCPUs (Intel Xeon).", "Our DFT code, r²SCAN single point with band energies (12 atoms, 80 k-points, bands at 4 k-points): 22 s on 4 vCPUs (Intel Xeon).", "Our DFT code, r²SCAN DFPT Γ-point phonons, permittivity and Born charges with their ground state (12 atoms, 96 k-points, 1,400-point k-mesh for the density and further k-points of its own for the field's response): 6.0 min on 16 vCPUs (Intel Xeon).", "pydefect, finite-size charge corrections, 20 runs: 2 to 4 s each on 4 vCPUs (AMD EPYC), summing to 45 s.", "Its runs, timed or not, include those on the perfect crystal, and the semilocal search for the defect's structures."]}}